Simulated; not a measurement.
{"formula": "BaTaF7", "space_group": "Pa-3", "property": "point defect", "of": {"defect": "Hf on Ta's site"}, "method": {"name": "r²SCAN supercell at one k-point, searched from several starting structures in PBEsol, relaxed in VASP, given its energies by single points in our DFT code, corrected for its size, and set against HSE06's band edges", "program": "VASP 6.6.1 for the supercells' structures, with our DFT code for their energies, our DFT code for the band edges and the permittivity, and pydefect 0.10.1 for the correction", "known_error": "Twenty-four acceptors' levels were 0.26 eV from measured ones on average, and mostly too deep; formation energies were 0.5 eV off for Schottky and Frenkel pairs, nearly all in halides, and a like calculation of neutral oxygen vacancies was 0.8 eV off. All those tests but the oxygen vacancies' had VASP's energies for the supercells, and not our DFT code's. The cells weren't relaxed again in our DFT code, which would usually change the energies only slightly. A capture's relaxation and emission peak are more sensitive to that."}, "notes": ["Charges from +1 to −1 were calculated, in a supercell of 72 atoms whose images lie 9.9 Å apart. There, at one mean-value k-point, away from Γ, VASP relaxed nine defect structures with PBEsol, and then, with r²SCAN, the best at each charge that the defect held. A relaxation stops, often at its first step in the second functional, once it is predicted to gain under 4 meV more in the first or 8 meV in the second, and that gain is counted. One that runs out of steps may have up to 50 meV left. The size correction (after Kumagai and Oba) uses a static permittivity of 10.0.", "Where Hf has a partly filled d or f shell, its levels are less sure, since r²SCAN misplaces such a shell.", "Spin–orbit coupling is left out, though it is strong in the 5d shell of Hf, so any level or spin that involves that shell is less sure.", "The remaining notes are on the crystal's structure and ground state.", "The gap of a halide in r²SCAN is typically 25 to 35% too narrow, by our tests."], "caution": "Some of these results are doubtful; see the notes after them.", "values": {"host_band_gap_eV": 8.06, "stable_charges": [0, -1], "transition_levels": [{"charges": "0/-1", "above_valence_band_eV": 1.83, "below_conduction_band_eV": 6.23}], "formation_energy_with_fermi_level_at_valence_band_top_eV": {"+1": null, "0": 1.74, "-1": 3.57}, "formation_energy_with_fermi_level_in_mid_gap_eV": -0.46, "growth_for_these_energies": {"favours_the_defect": "most", "chemical_potentials_from_elements_at_0_K_eV": {"Hf": -15.99, "Ta": -16.02}, "in_equilibrium_with": ["F₂ gas at 1000 K and 1 bar", "solid BaHfF₆ (structure by analogy)"]}, "unpaired_electrons": {"0": 1, "-1": 0}, "capture_of_a_carrier": {"charge_before": 0, "captures": "electron", "zero_phonon_line_eV": 6.23, "relaxation_energy_eV": null, "mean_phonon_energy_meV": null, "huang_rhys_factor": null, "classical_barrier_to_nonradiative_capture_eV": null, "emission_peak_if_radiative_eV": null, "emission_width_at_300_K_eV": null}}, "structure": {"cell": {"a": 9.908}, "sites": [["Ba", "4a", 0, 0, 0], ["Ba", "4b", 0.5, 0.5, 0.5], ["Ta", "8c", 0.2234, 0.2234, 0.2234], ["F", "8c", 0.3358, 0.3358, 0.3358], ["F", "24d", 0.0529, 0.1178, 0.2561], ["F", "24d", 0.1008, 0.1348, 0.7747]], "relaxed_in": "r²SCAN", "starting_structure": "a calculated one from the Materials Project"}, "ground_state": {"method": "r²SCAN", "program": "our DFT code", "energy_above_hull_meV_per_atom": 0, "magnetic_order": "none"}, "notes_on_the_results": {"notes": ["Aligned by the mean electrostatic potential, HSE06's valence-band top lies 1.09 eV below r²SCAN's, and its conduction-band bottom 0.48 eV above r²SCAN's, whose gap is 6.49 eV with the supercell's settings. These values leave out spin–orbit coupling, which narrows the ground state's gap by 0.06 eV. Unless it is said below, a deep level stays put while those edges move, so its depth changes by that edge's shift.", "The formation energies and levels are from single points in our DFT code with r²SCAN, at the same k-point, on the structures that VASP relaxed: the perfect cell's and the defect's at charges of +1, 0 and −1. The elements' energies are our DFT code's too, as the chemical potentials are. The structures, the spins, the orbitals that decide which states count and the relaxation that follows a capture are VASP's. So are r²SCAN's own gap and band edges above, and the energy by which the perfect crystal traps a carrier, which therefore compares only roughly with the energies here.", "It isn't known whether the defect can turn positive.", "At a charge of −1, it has 7 F at 2.01 to 2.10 Å, where Ta had 7 F at 1.93 to 2.01 Å. At a charge of 0, with one unpaired electron and 93% of the atoms' spin on two F, it has 7 F at 1.97 to 2.14 Å, where Ta had 7 F at 1.93 to 2.01 Å.", "At a charge of 0 the defect can capture an electron from the conduction-band bottom, which frees 6.23 eV. The energy that the atoms then give to phonons is too sensitive to the small forces that were left on the initial structure, so it isn't given, and nor is what follows from it. Any error in HSE06's gap passes into these energies. Transitions within Hf's own d or f shells weren't calculated. The electron is taken from its band's edge, though by this method it first traps itself in this crystal, by 1.36 eV, which would lower the zero-phonon line by as much.", "F₂ is taken as no richer than at 1000 K and 1 bar, and all else is at 0 K. With the Fermi level less than 4.49 eV below the conduction-band bottom its energy is below zero, so it would form until it had pushed the Fermi level back.", "At a charge of +1, where it isn't stable, the last carriers may be the band's own, which only so small a cell holds near the defect. Only the nearest neighbours are listed, so longer bonds may be left out. HSE06 often makes so wide a gap too narrow, by a few tenths of an eV or, in the widest, by over 2 eV, so levels may lie further from one edge or both than is given, and one just inside the true gap may be missed. The edges' error also passes into the formation energies of charged states, and of those with a shallow or localised carrier.", "With two or more holes, this defect may have a lower structure than the search found, since the atoms around it can then bond or move in more ways than were tried. So the values that this is likeliest to change aren't given, and the others are for the structures that were found.", "The remaining notes are on the crystal's structure and ground state.", "Learned potentials relaxed some other structures of this formula and put them higher, and DFT didn't calculate them, so one may still be lower."]}, "run_times": {"this_property": ["Our DFT code, r²SCAN single point (72 atoms, 3×3×3 k-mesh): 11 s on 16 vCPUs (AMD EPYC).", "Our DFT code, HSE06 single point with band energies (72 atoms, 2×2×2 k-mesh, bands at 2 k-points): 5.7 min on 32 vCPUs (AMD EPYC).", "Our DFT code, r²SCAN single point with band energies (72 atoms, 3×3×3 k-mesh, bands at 4 k-points): 15 s on 16 vCPUs (AMD EPYC).", "Our DFT code, r²SCAN DFPT Γ-point phonons, permittivity and Born charges with their ground state (72 atoms, 3×3×3 k-mesh, further k-points of its own for the field's response): 5.8 min on 16 vCPUs (AMD EPYC).", "pydefect, finite-size charge corrections, 11 runs: 2 to 4 s each on 4 vCPUs (Intel Xeon), summing to 27 s.", "Our DFT code, r²SCAN single point, 4 runs (72 atoms, 1 k-point): from 42 s to 2.9 min (spin-polarised, charged cell) on 4 vCPUs (Intel Xeon), summing to 7.7 min.", "Its runs, timed or not, include those on the perfect crystal, and any on an element, but not those behind its hull of competing phases."]}}